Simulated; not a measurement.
{"formula": "Cs2YScSe4", "space_group": "P-3m1", "property": "refractive index and optical absorption", "method": {"name": "r²SCAN+rVV10 by independent particles, moved to HSE06's gap, without excitons, local fields, phonons or spin–orbit coupling", "program": "dft", "known_error": "In our tests on 54 crystals with direct gaps over 1.2 eV, it missed the refractive index measured below the gap by 3% on average, while Abbe numbers were about a quarter too high, and absorption near the edge was often only half the measured."}, "notes": ["The onsets share the error of HSE06's gap. In our tests on 150 semiconductors to which it gave 1 to 4 eV, HSE06 missed the measured gap by 0.3 eV on average, and was up to about 1 eV too narrow in ionic ones.", "The remaining notes are on the crystal's structure and ground state.", "The gap in r²SCAN+rVV10 is typically 20 to 30% too narrow, by our tests."], "caution": "Some of these results are doubtful; see the notes after them.", "structure": {"cell": {"a": 4.116, "c": 16.515}, "sites": [["Cs", "2d", "1/3", "2/3", 0.2547], ["Y", "1a", 0, 0, 0], ["Sc", "1b", 0, 0, 0.5], ["Se", "2d", "1/3", "2/3", 0.5865], ["Se", "2d", "1/3", "2/3", 0.9034]], "relaxed_in": "r²SCAN+rVV10", "starting_structure": "a calculated one from the Open Quantum Materials Database"}, "values": {"refractive_index_at_long_wavelengths": 2.32, "electronic_permittivity": 5.37, "refractive_index_at_589_nm": 2.47, "refractive_index_at_589_nm_by_polarisation": {"across c": 2.51, "along c": 2.39}, "birefringence_at_long_wavelengths": 0.082, "birefringence_at_589_nm": 0.122, "abbe_number": null, "onset_of_direct_absorption_at_1_per_μm_eV": 3.22, "onset_above_band_gap_eV": 0.78, "onset_of_direct_absorption_at_10_per_μm_eV": 3.35, "direct_absorption_at_589_nm_per_μm": 0, "efficiency_of_an_ideal_solar_cell_0.5_μm_thick_by_direct_absorption_percent": 1.9}, "ground_state": {"method": "r²SCAN+rVV10", "program": "dft", "energy_above_hull_meV_per_atom": 8, "magnetic_order": "none"}, "notes_on_the_results": {"notes": ["Every transition is moved up by 0.76 eV, which makes the least direct gap 3.22 eV, as in HSE06. The band gap in HSE06 is 2.44 eV, and without phonons nothing is absorbed between the two.", "The transition across r²SCAN+rVV10's least direct gap, at Γ, is allowed: its Kane energy 2|p|²/m is 1.83 eV, as a mean over polarisations (2.7 across c and 0.04 along c). Several states lie at each end, and the Kane energy is summed over those at one end.", "The polarisations' onsets lie close together: their spread, from where one reaches 1 per μm to where all do, is 0.08 eV.", "Up to 10 eV, the mean ε₂, smoothed by 0.1 eV, has peaks of 6.0 at 4.2 eV, 5.7 at 5.2 eV, 7.4 at 6.6 eV and 7.0 at 7.5 eV.", "The mean index rises by 0.1399 from 656 to 486 nm, for an Abbe number of 10.5, which doesn't count, since with phonons the crystal would absorb some of that light across its indirect gap.", "Sunlight (AM1.5G) offers 6.9 mA/cm² above the band gap of 2.44 eV, of which a film 500 nm thick on a mirror, with no reflection at its front, absorbs 1.0 by direct transitions. With only the radiative loss of a perfect absorber with that gap, a film's efficiency would be 1.9%. With so indirect a gap a real film also absorbs with a phonon's help, as silicon does, and could be far more efficient.", "Spin–orbit coupling, which is left out, narrows the least direct gap by 0.15 eV, and may move the onsets by as much."]}, "run_times": {"this_property": ["HSE06 single point (8 atoms, 72 k-points): 9 s on 16 vCPUs (AMD EPYC).", "r²SCAN+rVV10 single point with independent-particle optics (8 atoms, 98 k-points, 105 bands, k·p interpolation between the k-points): 21 s on 4 vCPUs (AMD EPYC).", "r²SCAN+rVV10 single point with independent-particle optics (8 atoms, 98 k-points, 1 k-point for the optics, 26 empty bands): 28 s on 4 vCPUs (Intel Xeon).", "Together these used 5.7 vCPU-minutes."]}}